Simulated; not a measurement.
{"formula": "TlBi2NbO6", "space_group": "R3", "property": "Bader charges", "method": {"name": "r²SCAN, with Bader's analysis of the density", "program": "our DFT code", "known_error": "In our tests on over 100 crystals, our DFT code's and VASP's mean charges of an element differed by 0.01 e in the median, and by about 0.3 e at most, in perchlorates, where our DFT code's match a calculation with all the electrons."}, "notes": ["A Bader charge is not an oxidation state: in a salt it's usually smaller, and in an alloy it also counts how the atoms share the space.", "Our own script averages the atoms' charges, and gives any maximum of the density on a bond between two like atoms of a non-metal or metalloid to those atoms.", "The values leave out spin–orbit coupling.", "The remaining notes are on the crystal's structure and ground state.", "With spin–orbit coupling a gap in r²SCAN is usually too narrow, so it needn't be nearer the real one than the gap without."], "caution": "The crystal's structure or ground state is in some doubt; see the notes after the results.", "values": {"mean_charges_e": {"Tl": 0.77, "Bi": 1.91, "Nb": 2.86, "O": -1.24}, "mean_basin_volumes_Å3": {"Tl": 29.9, "Bi": 20.5, "Nb": 9.0, "O": 15.5}}, "structure": {"cell": {"a": 5.799, "c": 17.912}, "sites": [["Tl", "3a", 0, 0, 0], ["Bi", "3a", 0, 0, 0.2202], ["Bi", "3a", 0, 0, 0.7658], ["Nb", "3a", 0, 0, 0.557], ["O", "9b", 0.0788, 0.7558, 0.495], ["O", "9b", 0.1103, 0.3524, 0.2863]], "relaxed_in": "r²SCAN", "starting_structure": "a calculated one from the Alexandria database"}, "ground_state": {"method": "r²SCAN", "program": "our DFT code", "energy_above_hull_meV_per_atom": 77, "magnetic_order": "none"}, "notes_on_the_results": {"notes": ["The remaining notes are on the crystal's structure and ground state.", "The crystal's relaxation moved far from the starting structure.", "Without spin–orbit coupling, a wide gap in r²SCAN of an oxide of Bi is typically within about 10% of the measured edge of absorption."]}, "run_times": {"this_property": ["Our DFT code, r²SCAN single point with Bader charges (10 atoms, 245 k-points): 12 s on 4 vCPUs (AMD EPYC)."]}}